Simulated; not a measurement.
{"formula": "VAl3", "space_group": "I4/mmm", "property": "Raman spectrum", "method": {"name": "harmonic modes at Γ, from force constants by perturbation theory in r²SCAN", "program": "The DFT code, with our own scripts for the modes and their symmetries", "known_error": "In our tests on 8 metals, half of 23 measured Raman lines were met within 2.1%, but three were 13 to 15% off."}, "notes": ["The lines' areas aren't calculated.", "The k-points can move a metal's low modes far: in our tests a denser mesh raised one by half in one metal, and made a large imaginary one real in another."], "caution": "Some of these results are doubtful; see the notes after them.", "structure": {"cell": {"a": 3.744, "c": 8.24}, "sites": [["V", "2a", 0, 0, 0], ["Al", "2b", 0, 0, 0.5], ["Al", "4d", 0, 0.5, 0.25]], "relaxed_in": "r²SCAN", "starting_structure": "a calculated one from the Materials Project"}, "values": {"lines_allowed_by_symmetry": 2, "strongest_line_cm-1": null, "strongest_line_percent_of_area": null, "strongest_line_efficiency_1e-9_per_cm_per_sr": null, "total_efficiency_1e-9_per_cm_per_sr": null, "lines": [{"frequency_cm-1": 287, "symmetry": "B1g", "kinetic_energy_and_motion": "Al 100%"}, {"frequency_cm-1": 401, "symmetry": "Eg", "kinetic_energy_and_motion": "Al 100%"}], "optical_modes_by_where_symmetry_allows_them": {"Raman": "B1g + Eg", "infrared": "2A2u + 2Eu"}}, "ground_state": {"method": "r²SCAN", "program": "dft", "energy_above_hull_meV_per_atom": 0, "magnetic_order": "none"}, "notes_on_the_results": {"notes": ["In r²SCAN the crystal has no gap, so any laser would be in resonance.", "A separate calculation of its harmonic spectrum, by frozen waves, found no imaginary mode at its own wavevectors.", "The remaining notes are on the crystal's structure and ground state.", "The ground state's bands, in r²SCAN, touch or overlap only slightly, and that functional can close a real gap."]}, "run_times": {"this_property": ["r²SCAN DFPT Γ-point phonons with their ground state (4 atoms, 3,888 k-points): 1.9 min on 16 vCPUs (AMD EPYC)."]}}